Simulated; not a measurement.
{"material": "amorphous SiO₂/largely crystalline HfO₂ with an oxide layer of 75% Li and 25% Pb", "family": "dipole layers between amorphous silica and largely crystalline hafnia", "design": {"dopant": "Li", "codopant": "Pb", "share": 25}, "added_cations_1e14_per_cm2": {"Li": 5.44, "Pb": 1.81}, "method": "Learned potentials made this structure. NEP89 quenched the two films, and PET-MAD relaxed them, and then, with every mass set to 25 u, melted the middle of the stack at 5000 K, held it at 3200 K for 4.5 ps, cooled it to 1400 K in 9 ps and then to 100 K, and relaxed it. r²SCAN at 500 eV (PAW, Γ point, dipole correction) then relaxed it for up to 12 steps, towards 0.12 eV/Å. Atoms tagged 0 stayed where the potentials put them, and those tagged 2 moved as one body. The undoped stacks' and crystalline oxides' values were calculated beforehand in the DFT code, with the same PAW files. A threshold shift is the vacuum step of a blank, which is the same stack with a layer of HfO₂, less this stack's.", "check_against_measurements": "This method missed its check: for six elements, differences between mean shifts were 0.32 V off, where 0.25 was allowed and predicting no change gives 0.44. That supports a large change's direction, and not its size. The other quantities are unchecked. No measured shift was compared for Li. No measured shift was compared for Pb.", "limits": "There is no silicon channel, gate metal or fixed charge, and the layer was put at the interface by hand. The potentials have no explicit long-range electrostatics. PET-MAD's energies favour large dipoles more than r²SCAN's do, so it probably exaggerates differences between layers. The slab's free faces can set its gap. The melt's height is fixed by an assumed volume for each oxide, which the added thickness mostly repeats.", "note": "This is one small glass. Its step scatters from glass to glass by 0.6 to 1.2 V, depending on the layer, so only the mean of many is a prediction. A state's shares are as the DFT code divides it among the atoms, and another division would give other shares.", "zero_of_the_shifts": "The blank only adds HfO₂ to HfO₂, which should shift nothing, yet its vacuum step lies 0.26 ± 0.05 V from that of the stack with no layer, for an unknown cause. So the zero of these shifts is unsure by about that much, and those from the blank were mostly more negative than the measured ones.", "threshold_shift_of_all_cells_V": {"mean": -0.996, "standard_error": 0.079, "cells": 126, "mean_from_the_stack_with_no_layer": -0.726}, "r2SCAN": {"vacuum_step_hafnia_less_silica_eV": -0.307, "slab_gap_eV": 3.891, "highest_filled_state_shares": {"O": 0.75, "Si": 0.01, "Hf": 0.04, "Pb": 0.19, "Li": 0.01}, "lowest_empty_state_shares": {"O": 0.46, "Si": 0.07, "Hf": 0.11, "Pb": 0.35, "Li": 0.01}, "threshold_shift_V": -0.467, "largest_force_left_eV_per_angstrom": 0.062, "dopants": {"Li": {"effective_coordination_number": 3.0, "oxygen_bond_angstrom": 1.931, "share_of_its_oxygens_on_Si": 0.44, "share_of_its_oxygens_on_Hf": 0.75}, "Pb": {"effective_coordination_number": 3.59, "oxygen_bond_angstrom": 2.363, "share_of_its_oxygens_on_Si": 0.38, "share_of_its_oxygens_on_Hf": 0.62}}, "Si_O_Si_bridges": 44, "oxygens_on_one_Si": 8, "O_O_bonds": 0}, "structure_from_the_learned_potentials": {"cell_angstrom": [10.5, 10.5, 28.0], "elements": "O O O O O O Si O O O O Si O Si O O O O O O Si Si O O O Si O O Si Si O O Si O O O Si Si O O O Si O Si O Si O O O O O Si Si Si O O Si Si O Si O Si O Si O O O Si O O O Si O O O Hf O O O Hf Hf Hf O O O Hf Hf O O O O O O O O O O O Hf O O Hf O Hf O Hf O O Hf Hf O O Hf O O Hf Hf Hf O O O O O Hf Hf Hf O O O O O O Hf O O O Hf Hf O O Hf Hf O O Pb O Li Li O Li O Li Li O Pb O Li", "tags": "1000110101101101010001000110101111010011010010111001100011011011001000101211222212112122121222211111122121122121211221122221211112122112111222121111111111111", "positions_angstrom": [[10.415, 5.361, 12.844], [0.661, 9.747, 8.185], [6.392, 0.08, 5.921], [7.056, 6.276, 7.81], [9.107, 0.85, 11.865], [6.599, 4.428, 9.687], [3.548, 4.322, 8.432], [0.801, 2.305, 11.674], [1.014, 5.761, 5.563], [2.485, 8.506, 9.984], [6.695, 8.139, 13.272], [2.032, 4.522, 5.862], [4.337, 7.073, 11.362], [6.482, 9.478, 9.965], [0.21, 8.219, 6.068], [8.778, 2.111, 9.509], [8.786, 9.761, 6.91], [3.578, 5.28, 9.726], [6.623, 9.384, 8.335], [3.448, 2.837, 9.08], [7.683, 5.137, 8.741], [3.72, 8.542, 11.065], [4.848, 4.446, 7.463], [6.923, 8.059, 5.985], [3.56, 4.6, 5.21], [10.412, 5.846, 9.51], [5.098, 4.464, 11.768], [0.083, 6.417, 7.974], [1.733, 9.828, 9.399], [8.781, 2.547, 7.935], [7.301, 8.268, 10.71], [2.762, 5.264, 12.406], [0.307, 0.833, 11.827], [3.134, 9.232, 12.421], [0.452, 0.403, 5.807], [2.148, 9.238, 14.982], [10.4, 6.648, 6.364], [6.131, 1.59, 6.488], [0.646, 4.506, 9.868], [9.074, 7.632, 12.582], [1.228, 3.154, 5.413], [0.066, 4.507, 14.279], [7.602, 1.926, 7.047], [0.953, 1.858, 6.374], [0.304, 6.951, 10.684], [5.069, 4.354, 5.856], [8.779, 5.786, 9.728], [4.952, 9.394, 10.462], [7.369, 2.944, 11.648], [2.431, 1.623, 6.983], [10.278, 2.245, 7.428], [1.841, 9.159, 13.432], [8.04, 1.621, 10.882], [3.51, 1.493, 8.175], [5.62, 2.829, 5.536], [5.017, 1.381, 7.641], [7.517, 7.396, 12.086], [6.645, 4.406, 11.312], [8.871, 6.285, 5.878], [3.911, 5.505, 11.306], [0.797, 0.006, 10.511], [7.275, 6.494, 6.219], [7.271, 5.773, 11.959], [10.496, 6.893, 12.26], [2.263, 4.556, 7.474], [8.531, 4.134, 7.803], [6.978, 0.461, 10.489], [10.399, 9.663, 6.74], [6.222, 5.468, 5.464], [3.064, 0.186, 8.984], [1.147, 7.663, 13.129], [7.186, 9.444, 6.8], [0.747, 10.357, 13.072], [4.044, 10.283, 22.778], [2.34, 6.399, 17.256], [9.302, 8.32, 18.497], [9.281, 2.636, 20.776], [7.541, 7.843, 22.732], [7.546, 10.286, 22.781], [5.792, 3.884, 22.36], [5.674, 2.481, 18.621], [7.543, 1.226, 21.255], [8.824, 1.63, 16.91], [7.55, 1.82, 19.184], [4.042, 2.59, 22.728], [2.628, 5.615, 14.435], [4.047, 6.47, 21.255], [9.294, 0.106, 20.967], [7.469, 6.385, 15.414], [4.041, 5.034, 22.786], [0.74, 9.066, 18.229], [2.287, 2.63, 20.775], [0.547, 5.03, 22.79], [9.289, 7.884, 20.775], [5.796, 0.107, 20.963], [9.018, 4.399, 17.904], [0.948, 3.664, 17.941], [4.157, 6.857, 14.568], [2.313, 2.284, 18.593], [6.126, 4.201, 17.569], [3.824, 3.714, 18.603], [5.796, 9.135, 22.353], [5.79, 2.634, 20.772], [5.907, 7.583, 15.08], [7.542, 5.035, 22.79], [9.382, 2.532, 18.56], [5.874, 1.267, 17.09], [0.537, 2.588, 22.731], [9.291, 3.885, 22.365], [5.742, 8.191, 18.554], [5.795, 5.354, 20.971], [3.939, 9.085, 18.312], [7.544, 6.474, 21.26], [4.1, 6.636, 19.161], [6.024, 9.042, 16.428], [2.297, 9.132, 22.353], [0.548, 6.468, 21.258], [7.497, 0.013, 16.719], [1.488, 3.75, 14.179], [2.303, 7.879, 20.768], [7.536, 2.592, 22.733], [4.051, 7.841, 22.726], [9.295, 5.358, 20.978], [2.35, 7.933, 18.673], [4.043, 1.221, 21.253], [0.42, 5.501, 17.47], [9.352, 6.785, 17.194], [7.457, 6.769, 19.011], [0.502, 1.392, 19.13], [0.552, 7.838, 22.725], [7.586, 0.455, 14.77], [2.295, 5.352, 20.968], [9.294, 9.137, 22.358], [5.596, 6.692, 17.1], [9.294, 3.74, 14.753], [0.545, 10.279, 22.784], [7.533, 5.664, 17.317], [4.143, 5.284, 17.491], [4.073, 1.28, 19.17], [2.292, 0.104, 20.964], [0.543, 1.22, 21.258], [2.293, 3.884, 22.361], [2.565, 1.433, 16.846], [5.796, 7.883, 20.768], [0.732, 0.047, 16.226], [3.558, 4.46, 15.731], [4.146, 0.26, 17.324], [0.648, 2.747, 9.856], [0.599, 5.727, 15.336], [9.116, 7.546, 15.513], [7.46, 9.35, 18.646], [1.22, 4.095, 11.79], [2.568, 2.798, 15.463], [0.545, 6.634, 19.149], [7.375, 2.669, 14.986], [9.071, 9.204, 16.644], [8.028, 10.051, 13.276]]}, "structure_after_r2SCAN": {"cell_angstrom": [10.5, 10.5, 28.0], "elements": "O O O O O O Si O O O O Si O Si O O O O O O Si Si O O O Si O O Si Si O O Si O O O Si Si O O O Si O Si O Si O O O O O Si Si Si O O Si Si O Si O Si O Si O O O Si O O O Si O O O Hf O O O Hf Hf Hf O O O Hf Hf O O O O O O O O O O O Hf O O Hf O Hf O Hf O O Hf Hf O O Hf O O Hf Hf Hf O O O O O Hf Hf Hf O O O O O O Hf O O O Hf Hf O O Hf Hf O O Pb O Li Li O Li O Li Li O Pb O Li", "tags": "1000110101101101010001000110101111010011010010111001100011011011001000101211222212112122121222211111122121122121211221122221211112122112111222121111111111111", "positions_angstrom": [[10.297, 5.351, 12.587], [0.661, 9.747, 8.185], [6.392, 0.08, 5.921], [7.056, 6.276, 7.81], [9.116, 0.839, 11.82], [6.581, 4.419, 9.658], [3.548, 4.322, 8.432], [0.841, 2.222, 11.528], [1.014, 5.761, 5.563], [2.541, 8.454, 9.901], [6.602, 8.23, 13.074], [2.032, 4.522, 5.862], [4.367, 7.058, 11.337], [6.48, 9.472, 9.95], [0.21, 8.219, 6.068], [8.775, 2.102, 9.498], [8.786, 9.761, 6.91], [3.595, 5.313, 9.685], [6.623, 9.384, 8.335], [3.448, 2.837, 9.08], [7.683, 5.137, 8.741], [3.73, 8.513, 11.029], [4.848, 4.446, 7.463], [6.923, 8.059, 5.985], [3.56, 4.6, 5.21], [10.413, 5.845, 9.497], [5.06, 4.443, 11.738], [0.083, 6.417, 7.974], [1.754, 9.78, 9.381], [8.781, 2.547, 7.935], [7.326, 8.234, 10.591], [2.675, 5.283, 12.283], [0.307, 0.775, 11.768], [3.091, 9.196, 12.366], [0.452, 0.403, 5.807], [2.084, 9.211, 14.942], [10.4, 6.648, 6.364], [6.131, 1.59, 6.488], [0.662, 4.512, 9.834], [9.02, 7.648, 12.528], [1.228, 3.154, 5.413], [-0.142, 4.448, 13.995], [7.602, 1.926, 7.047], [0.953, 1.858, 6.374], [0.282, 7.024, 10.595], [5.069, 4.354, 5.856], [8.783, 5.762, 9.731], [4.96, 9.393, 10.463], [7.341, 2.935, 11.614], [2.431, 1.623, 6.983], [10.278, 2.245, 7.428], [1.811, 9.119, 13.391], [8.034, 1.614, 10.869], [3.51, 1.493, 8.175], [5.62, 2.829, 5.536], [5.017, 1.381, 7.641], [7.475, 7.402, 11.995], [6.607, 4.4, 11.281], [8.871, 6.285, 5.878], [3.89, 5.506, 11.273], [0.796, -0.155, 10.529], [7.275, 6.494, 6.219], [7.218, 5.784, 11.902], [10.434, 6.911, 12.157], [2.263, 4.556, 7.474], [8.531, 4.134, 7.803], [6.976, 0.445, 10.494], [10.399, 9.663, 6.74], [6.222, 5.468, 5.464], [3.064, 0.186, 8.984], [1.092, 7.629, 13.073], [7.186, 9.444, 6.8], [0.73, 10.336, 13.045], [3.807, 10.373, 22.394], [2.111, 6.445, 16.811], [9.05, 8.401, 18.13], [9.044, 2.726, 20.392], [7.304, 7.933, 22.348], [7.309, 10.375, 22.397], [5.555, 3.974, 21.976], [5.436, 2.554, 18.247], [7.306, 1.315, 20.872], [8.631, 1.677, 16.556], [7.312, 1.88, 18.79], [3.805, 2.68, 22.344], [2.384, 5.685, 14.292], [3.81, 6.56, 20.871], [9.056, 0.196, 20.583], [7.226, 6.435, 15.082], [3.804, 5.123, 22.402], [0.487, 9.132, 17.878], [2.05, 2.72, 20.391], [0.31, 5.12, 22.406], [9.052, 7.974, 20.391], [5.558, 0.197, 20.579], [8.777, 4.459, 17.51], [0.681, 3.714, 17.628], [3.931, 6.914, 14.312], [2.084, 2.349, 18.222], [5.887, 4.3, 17.254], [3.581, 3.792, 18.271], [5.559, 9.225, 21.969], [5.552, 2.723, 20.388], [5.664, 7.656, 14.809], [7.305, 5.124, 22.406], [9.167, 2.6, 18.19], [5.639, 1.401, 16.673], [0.3, 2.678, 22.347], [9.054, 3.974, 21.981], [5.504, 8.301, 18.213], [5.558, 5.444, 20.587], [3.697, 9.165, 17.966], [7.306, 6.563, 20.876], [3.833, 6.715, 18.783], [5.761, 9.155, 16.098], [2.06, 9.222, 21.969], [0.31, 6.557, 20.874], [7.262, 0.111, 16.373], [1.313, 3.759, 13.923], [2.066, 7.969, 20.384], [7.299, 2.681, 22.349], [3.814, 7.93, 22.342], [9.058, 5.448, 20.594], [2.114, 7.998, 18.266], [3.806, 1.311, 20.869], [0.156, 5.544, 17.149], [9.118, 6.861, 16.848], [7.236, 6.868, 18.66], [0.275, 1.439, 18.746], [0.315, 7.928, 22.341], [7.3, 0.566, 14.424], [2.058, 5.442, 20.584], [9.057, 9.226, 21.974], [5.386, 6.789, 16.779], [9.084, 3.61, 14.307], [0.308, 10.369, 22.4], [7.304, 5.746, 16.979], [3.947, 5.347, 17.173], [3.847, 1.35, 18.784], [2.054, 0.194, 20.58], [0.305, 1.31, 20.874], [2.056, 3.973, 21.977], [2.343, 1.509, 16.473], [5.559, 7.972, 20.384], [0.497, 0.129, 15.925], [3.397, 4.473, 15.436], [3.904, 0.327, 16.888], [0.617, 2.754, 9.771], [0.279, 5.676, 15.065], [8.852, 7.605, 15.156], [7.224, 9.45, 18.292], [1.237, 4.027, 11.724], [2.466, 2.805, 15.083], [0.352, 6.7, 18.778], [7.074, 2.745, 14.654], [8.802, 9.265, 16.256], [7.835, 10.048, 13.059]]}, "run_times": ["melt and quench of 2 cells with the learned potential PET-MAD, 64 runs (157 atoms): 3,296 to 5,521 s each on 4 vCPUs (AMD EPYC, Intel Xeon).", "r²SCAN relaxation, 126 runs (157 atoms): 100 to 691 s each on 16 vCPUs (AMD EPYC, Intel Xeon).", "HSE06 single point, 4 runs (157 atoms): 333 to 671 s each on 16 vCPUs (AMD EPYC, Intel Xeon)."]}